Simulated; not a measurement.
{"property": "adsorption energy", "adsorbate": "ZrCp2Me2", "adsorbate_name": "bis(cyclopentadienyl)dimethylzirconium", "adsorbate_formula": "C12H16Zr", "surface": "α-cristobalite SiO₂(101) with 4.9 single silanols per nm²", "series": ["Adsorption of compounds of Zr on α-cristobalite SiO₂(101) with 4.9 single silanols per nm², changing the ligands", "Adsorption of the compounds MCp2Me2 on α-cristobalite SiO₂(101) with 4.9 single silanols per nm², changing the central atom M", "Adsorption of ZrCp2Me2 on the metals, nitrides and oxides that meet in selective deposition, changing the surface"], "definition": "The energy of the slab with one adsorbate, less those of the relaxed clean slab and the free adsorbate, so that a negative one means binding. It has no zero-point, thermal or spin–orbit term.", "method": "Plane-wave PAW DFT, with a dipole correction and Gaussian smearing of 0.01 eV, extrapolated to none. r²SCAN+rVV10 relaxed the slabs at a cutoff of 570 eV with the Γ point. rev-vdW-DF2, RPBE-D3, HSE06-D3 and ωB97M-V are self-consistent single points on those structures, at 510 eV (570 for ωB97M-V). D3 is the dftd3 library's, with zero damping for RPBE and Becke–Johnson damping for HSE06. The free adsorbate is in a box, at Γ, relaxed from a conformer that the learned potential OrbMol chose. The DFT code's cutoffs are the middle of a smooth edge, and its single points have its search for lower electronic states. The slab's runs have no spin, and that with the adsorbate was tested for a magnetic state.", "slab": "The slab was cut from the bulk crystal, with two sheets of tetrahedra. Its lowest layers are held at the bulk's places, and their cut bonds are capped with H. Its top was annealed with the learned potential PET-MAD-S 1.6, and r²SCAN+rVV10 then chose among several forms. Its cell has 64 O, 32 Si and 16 H, and one adsorbate on one side, which is 0.61 per nm².", "search": "The learned potential PET-MAD with D3 and another learned potential proposed poses from 240 starts and 48 further moves. DFT took a few steps in 14 trials, and went on to relax 4. The search was for the whole molecule, and didn't look for its reactions, whose products may lie much lower. A further search with PET-MAD, from 80 more starts, let the molecule's ligands slip on its metal, and DFT's trials include its best whole poses. Starts were put in contact, so a barrier may lie between the gas and a structure here.", "known_errors": "Against 14 measured energies of small molecules on hydroxylated silica, r²SCAN+rVV10 failed our check. It missed them by 0.51 eV on average (95% of their mean), mostly binding too strongly, and changes between like cases by 0.30 eV (326%). The other methods' errors in the energies were 83% in rev-vdW-DF2, 78% in RPBE-D3, 101% in HSE06-D3 and 93% in ωB97M-V. All but one of those cases set a powder against the best site of a small patch of glass, which has deep hollows and strained Si. They leave out additions across a Si–O bond, by a rule made after the first results. On quartz, the one crystal, r²SCAN+rVV10's error was 5%. None of those adsorbates had Zr. In 76 adsorptions of molecules on silicon and, less often, its oxide and nitride, mostly weak ones, the mean differences from our values corrected to CCSD(T) were 8% (0.05 eV) for r²SCAN+rVV10, 10% for rev-vdW-DF2, 12% for ωB97M-V, 15% for RPBE-D3 and 17% for HSE06-D3. In 70 random cases, two searches that were at least as thorough as this one differed by over 0.05 eV in five (by up to 1.2 eV, or about 50%), and in a sixth only one of them found a minimum with the molecule whole. So a lower structure is missed in a few per cent or more. In 25 cases, 1.3 to 2 times the area moved the energy by 0.02 eV on average (1%), and 0.19 at most. In 27 cases on nine crystalline faces, a slab half as thick again moved it by 0.01 eV on average (1%) and 0.08 at most, but on rutile TiO₂(110) the thickness moved it by up to 0.3 eV (12%).", "adsorption_energy_eV": {"r²SCAN+rVV10": -0.87, "rev-vdW-DF2": -0.74, "RPBE-D3": -0.75, "HSE06-D3": -0.94, "ωB97M-V": -0.92}, "agreement": "The 5 functionals agree on the sign. They span 0.20 eV, or 23% of r²SCAN+rVV10's value.", "log10_of_the_desorption_rate_per_s": {"about": "Only an estimate, which takes the binding energy for the barrier. Its prefactor of 1e16 per second is assumed, and could be off by two or three powers of ten. Each 0.1 eV of error in the energy is about another, and r²SCAN+rVV10 mostly binds too strongly, so the true rate is probably higher, and may lie outside the range. A reaction may come first.", "150 °C": {"r²SCAN+rVV10": 6, "range_over_the_functionals": [5, 7]}, "300 °C": {"r²SCAN+rVV10": 8, "range_over_the_functionals": [8, 9]}}, "in_r²SCAN+rVV10": {"geometry": {"about": "A bond here is a distance within 0.4 Å of the sum of two covalent radii, or 0.3 Å with H.", "binding": "No atom of it is within bonding distance of the surface, and it has no ordinary hydrogen bond.", "pair_that_comes_nearest_to_a_bond_ang": {"adsorbate C to surface H": 2.4}, "height_of_its_lowest_C_over_the_outermost_O_ang": 0.95, "its_most_changed_bonds_free_and_adsorbed_ang": {"Zr–C": [[2.557, 2.57], [2.548, 2.56], [2.557, 2.569], [2.548, 2.558]]}, "largest_move_in_the_slab_but_for_H_ang": {"O": 0.36}, "shortest_distance_to_its_periodic_images_ang": 7.16}, "parts_of_the_energy_eV": {"straining_the_slab": 0.13, "straining_the_adsorbate": 0.01, "joining_the_two_in_those_shapes": -1.01}, "rVV10's_term_within_the_whole_eV": -0.47, "bader_charges_e": {"net_on_the_adsorbate's_atoms": 0.03}, "dipole_of_the_free_adsorbate_debye": 1.71, "shift_of_the_vacuum_level_on_adsorption_eV": -0.04, "other_relaxed_structures": [{"binding": "No atom of it is within bonding distance of the surface, and it has no ordinary hydrogen bond.", "energy_from_the_same_zero_eV": -0.83}, {"binding": "Its Zr is bonded to 1 O of the surface.", "closest_bonds": ["adsorbate Zr (which had bonds to 12 C) to surface O (which had bonds to 1 H and 1 Si), 2.63 Å"], "energy_from_the_same_zero_eV": -0.62}], "structure": {"about": "In Å, from the slab's nearest atom, with z along the outward normal.", "cell_ang": [[12.857, 0.0, 0.0], [-2.052, 12.692, 0.0], [0.0, 0.0, 29.0]], "adsorbate": ["Zr 3.91 0.62 2.36", "C 5.23 -1.28 1.34", "C 5.70 -0.08 0.75", "C 6.38 0.66 1.74", "C 6.32 -0.07 2.94", "C 5.62 -1.27 2.70", "H 4.67 -2.06 0.84", "H 5.53 0.23 -0.27", "H 6.84 1.64 1.61", "H 6.72 0.25 3.89", "H 5.40 -2.03 3.43", "C 2.46 0.44 0.32", "C 1.99 -0.55 1.24", "C 1.40 0.13 2.33", "C 1.52 1.52 2.10", "C 2.17 1.71 0.86", "H 2.95 0.24 -0.62", "H 2.07 -1.62 1.10", "H 0.96 -0.34 3.20", "H 1.20 2.30 2.77", "H 2.42 2.66 0.42", "C 4.45 2.81 2.63", "H 5.30 2.91 3.31", "H 3.60 3.35 3.05", "H 4.72 3.30 1.69", "C 3.48 0.08 4.52", "H 3.14 -0.95 4.68", "H 2.70 0.75 4.91", "H 4.38 0.22 5.13"], "nearest_atoms_of_the_slab": ["H 0.00 0.00 0.00", "O 5.48 0.80 -2.62", "H 7.85 -0.54 -0.29", "O 2.98 -3.21 -0.59", "O 4.29 -1.50 -2.01", "O 3.11 1.84 -2.73", "H 5.81 2.85 -0.71", "H 8.49 2.20 -0.51", "O 4.90 2.84 -1.03", "Si 5.33 -0.77 -3.01", "O 1.71 -1.70 -2.42", "O 8.08 3.06 -0.66", "H 2.52 -4.05 -0.51", "O 8.38 -0.23 -1.04", "H 4.72 5.47 -0.40", "Si 4.66 2.19 -2.50", "O 0.59 1.70 -2.02", "Si 3.05 -2.53 -2.06", "O 6.79 -1.43 -2.85", "O -0.76 -0.08 -0.60", "O 1.75 4.03 -2.59", "Si 1.64 2.46 -2.97", "H -0.89 -2.63 -0.78", "H 1.98 6.14 -0.67", "Si 8.30 -1.01 -2.46", "O 4.29 6.29 -0.65", "Si -0.64 0.65 -2.04"]}}, "orbital_levels_from_the_vacuum_eV": {"about": "A thin slab's edges differ from a thick crystal's, and may be those of either face. An empty level within 1.2 eV of the vacuum is left out.", "r²SCAN+rVV10": {"clean_slab_over_the_whole_zone": {"highest_filled": -8.31, "lowest_empty": -1.59}, "free_adsorbate": {"highest_filled": -5.85, "lowest_empty": -1.8}, "with_the_adsorbate_on_the_mesh": {"highest_filled": -6.07, "lowest_empty": -2.05, "shares_of_those_on_the_adsorbate": [1.0, 0.98]}}, "HSE06": {"clean_slab_over_the_whole_zone": {"highest_filled": -9.17, "lowest_empty": -1.4}, "free_adsorbate": {"highest_filled": -6.44, "lowest_empty": -1.44}, "with_the_adsorbate_on_the_mesh": {"highest_filled": -6.65, "lowest_empty": -1.68, "shares_of_those_on_the_adsorbate": [1.0, 0.97]}}}, "runs_below": "They are those on the slab with its adsorbate, and any that ran out of memory. The references' had like inputs, and are left out with their warnings. The first steps were stopped after six on purpose, which the DFT code can call a failure.", "run_times": ["relaxations with a learned potential, and not DFT (141 atoms): 63 s on one shared H100.", "search for poses with the learned potential PET-MAD-S 1.6.0 and D3, 2 runs (141 atoms): 1,893 to 2,177 s each on 16 vCPUs (AMD EPYC).", "r²SCAN+rVV10 first steps from several poses in the DFT code, 4 runs (141 atoms): 297 to 514 s each on 8 vCPUs (AMD EPYC, Intel Xeon).", "r²SCAN+rVV10 relaxation, 3 runs (141 atoms): 309 to 483 s each on 8 vCPUs (AMD EPYC).", "run in the DFT code that needed more memory, 3 runs: 153 to 209 s each on 8 vCPUs (AMD EPYC, Intel Xeon).", "r²SCAN+rVV10 single point, 3 runs (141 atoms): 105 to 166 s each on 16 vCPUs (AMD EPYC).", "rev-vdW-DF2 and RPBE single points (141 atoms): 70 s on 8 vCPUs (AMD EPYC).", "HSE06 single point (141 atoms): 15 s on one H200.", "ωB97M-V single point (141 atoms): 24 s on one H200."]}